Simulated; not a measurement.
{"title": "A matched pair for the selective deposition of Ru: Ru(EtCp)₂, with BuCN as the inhibitor, on Ru(0001) and on SiOCH", "precursor": "Ru(EtCp)₂ [bis(ethylcyclopentadienyl)ruthenium]", "inhibitor": "BuCN [pentanenitrile]", "series": ["Selective deposition: Ru(EtCp)₂ [bis(ethylcyclopentadienyl)ruthenium], after each inhibitor, on two surfaces. The first is bare Ru(0001), and the second is methylated amorphous SiO₂ (a model of SiOCH), with 2.8 Si–CH₃ and 1.4 OH per nm²"], "method": "Plane-wave PAW DFT, on periodic slabs. Learned potentials quenched any glass and proposed the poses and paths, and r²SCAN+rVV10 refined the lowest, so it gives the structures, bond lengths and charges. The other functionals' energies are single points on those structures, with hybrids only where the slab has a gap. A lower pose or path may exist, and only a few sorts of first reaction were searched. On a layer those were up to three sorts at what is left of the surface, and one attack on the inhibitor.", "known_errors": "Such calculations failed our test of whether they predict a measured selectivity. A kinetic rule, which we fixed beforehand, turned their energies into a call of growth on one surface, on the other, or with no selectivity. It was right for 22 of 50 published cases (44%), where always saying “no selectivity” is right for 25. Of the 25 selective cases it got 6 and had 3 backwards, and it called 9 of the other 25 selective. Where all the functionals agreed it was right for 19 of 38. On 24 further cases it got 11, as does that same guess. This tests the slabs, the energies and that rule together, and says nothing of any one energy's accuracy. The simpler comparisons of rates that are given here weren't tested themselves, and neither they nor the methods' agreement should be read as a forecast of whether or where a film grows. Each surface is one small, ideal patch, which is taken to stay as it is. A rate is that of the most reactive site that was found, however scarce, so a face with few such sites can seem as reactive as one with many. Steps, grain boundaries, dirt, later reactions, the precursor's decomposition in the gas and the growth of nuclei are left out, so a ratio of first steps' rates isn't a film's selectivity. This method's transition states missed our check against measurements: r²SCAN+rVV10 put 18 of 19, mostly of small molecules on silicon and metals, lower against the gas than experiments do, and was off by 0.38 eV on average (76% of their mean size, or 3.7 decades in a rate at 250 °C), and rev-vdW-DF2 by 0.30 eV (59%). A second check judged r²SCAN+rVV10's mean errors by pass marks that we fixed beforehand. Its measurements are mostly of small molecules, and its desorptions mostly of weakly bound ones, near 200 K. The 55 free-energy barriers to desorption from metals were 22% off, mostly too high, which passes, but is no better than guessing one value for all (rev-vdW-DF2 was 30% off, mostly too low, and misses). Without Au and Ag r²SCAN+rVV10's error is 32%, which would miss. The 31 on bare oxides and graphite were 18% off, which passes (rev-vdW-DF2 was 29% off, and misses). The 20 prefactors of desorption were 1.5 decades off, mostly too high, which only just passes, but is no better than guessing one value for all. The 16 free-energy barriers to a first reaction on metals were 26% off, mostly too low, which misses (rev-vdW-DF2 was 26% off, mostly too low, and misses). The 14 free-energy barriers to a layer's decomposition on metals were 51% off, mostly too high, which misses, and is no better than guessing one value for all (rev-vdW-DF2 was 50% off, and misses). The worst was four times too high, in a perfect layer that left its fragments no free site, and 3 more layers gave no value. The 10 chances that a precursor reacts at a collision were 4.2 decades off, too high in 8, which misses, and is no better than guessing one value for all (rev-vdW-DF2 was 4.0 decades off, too high in 8, and misses). About half of those references are our estimates from the dose that saturates a face, whereas the calculation is for its best site. The 12 chances that H₂ or CH₄ reacts at a collision with a metal were 1.6 decades off, too high in 12, which passes (rev-vdW-DF2 was 1.0 decades off, too high in 10, and passes). The 43 full layers' densities were 27% off, which misses. On metals the outcome was right for 42 of 43 molecules that react on heating, and 18 of 27 that leave whole, which misses. Another 5 of its slowest cases hadn't ended. No rate was checked for a precursor of Mo, Ru or Hf, on a native oxide, or for any precursor on a layer. The SiOCH slab may not be in its lowest form. ", "definitions": "Energies are electronic ones, in eV, with no zero-point term. A binding energy, a top and a reaction energy count from the surface and the molecule apart, and are negative where they lie lower. A reaction's top is its highest saddle, or what stands in for one, and its products may lie higher still. Its barrier is that top above the whole molecule's bound state, as it's given. No barrier was searched between that state and the gas or a path's start, so the desorption barrier is taken as the binding's size. A reaction's values are those of the site where its path was followed, and its product may lie lower at another. A table of the fastest reaction's rates takes each method's own fastest at each temperature. But on a layer each reaction's way in from the gas was followed too, and gives the top where it's the harder step. A star marks what is bound to the surface, and ·H a molecule or ligand that has taken up a hydrogen.", "rates": {"about": "Rates are by transition-state theory, from each named method's energies on r²SCAN+rVV10's structures, with a value for each temperature. The spread is the range of the methods' logarithms. rev-vdW-DF2 and optB88-vdW are close kin, so their agreement shows little. Gases are ideal, with their translation, rigid rotation, symmetry number and spin. Calculated vibrations are r²SCAN+rVV10's harmonic ones, of the whole molecule and of the surface's light atoms that it engages. A small imaginary one counts as real, and any under 50 cm⁻¹ is raised to that. Estimated vibrations come from a rule of ours, which turns a gas's rigid motions into soft vibrations and is fitted to calculated ones, so their prefactors are only typical ones. On 919 calculated states, most of them outside that fit, it misses the free energy's thermal part by 12% on average (about 13-fold in a rate at 280 °C), and by far more with bulky ligands, so it's shifted to match a like calculated state where there is one. For a bulky precursor that is bonded or reacting on an insulator's layer, that shift instead comes from fits of ours to how tightly its structure is held, made on about 4,000 calculated states. With each face left out in turn, they miss those states' thermal part by 5% on average (about threefold in a rate at 250 °C). They're less sure in the most crowded states, and at a top that is no saddle. On a conductor's layer the same fits are used, and are less sure, since they were made on insulators. They're corrected there by half of their mean miss on the clean face, for that precursor or else for others. Every site is taken to cover 0.2 nm², to match the calculated one, to ignore its neighbours and to trap each molecule that strikes it while it's empty. Desorption follows from that by detailed balance. “At once” marks a constant over kT/h, about 10¹³ s⁻¹, where this theory fails and no spread is given. A reaction's rate is how fast an unreacted site is converted for good, if that were its only reaction. A product can fall back until its by-product leaves, or until a further step uses it up, which is assumed to take a second. Only the time that a site spends unreacted is counted, so a rate can exceed that step's. An H atom that splits off an arriving molecule on a metal is assumed not to return. The rate includes the wait for a molecule, so it can't exceed the collisions, and methods that all reach that limit may still differ on the barrier. Tunnelling, other conformers and a weakly bound molecule's free gliding are left out, so the spread isn't the whole error. These are single steps on an ideal face, and not rates of growth.", "celsius": [150, 250, 350], "pressures_Pa": {"precursor": 10, "inhibitor": 100}}, "surfaces": {"Ru(0001)": {"is": "bare Ru(0001)", "work_function_eV": {"r²SCAN+rVV10": 5.15}}, "SiOCH": {"is": "methylated amorphous SiO₂ (a model of SiOCH), with 2.8 Si–CH₃ and 1.4 OH per nm²", "note": "This is one patch of 1.5 nm² of one glass, whose sites differ from each other and from other patches'. It has strained small rings, and hollows about 5 Å deep. Its methyls are all on top, where a real low-k film also has them inside, and often pores.", "slab's_band_edges_from_the_vacuum_eV": {"r²SCAN+rVV10": {"highest_filled": -7.73, "lowest_empty": -1.43}, "HSE06-D3(BJ)": {"highest_filled": -8.57, "lowest_empty": -1.24}}}}, "precursor_on_the_clean_surfaces": {"Ru(0001)": {"doubts": ["Some of these results are doubtful; see the notes after them."], "whole_molecule": {"held_by": "3 bonds between its Ru and the face's Ru and 5 bonds between its C and the face's Ru", "shortest_distances_Å": {"its Ru to the face's Ru": 2.56, "its C to the face's Ru": 2.14}, "its_most_stretched_bond": "Ru–C, by 114%", "bader_charge_of_the_bound_molecule_e": -0.38, "binding_energy_eV": {"r²SCAN+rVV10": -3.15, "rev-vdW-DF2": -2.7, "optB88-vdW": -2.62, "spread": "0.53 eV (17%)"}, "vibrations": "calculated", "desorption": {"log10_prefactor_per_second_at_250_C": 18.1, "log10_rate_constant_per_second": {"r²SCAN+rVV10": [-20.3, -13.0, -8.0], "rev-vdW-DF2": [-15.0, -8.6, -4.3], "optB88-vdW": [-14.0, -7.9, -3.7], "spread": [6.3, 5.1, 4.3]}}}, "fastest_reaction_by_r²SCAN+rVV10_at_250_C": {"equation": "Ru(EtCp)₂ → C₁₄H₁₇Ru* + H*, by C–H scission", "doubts": ["Its top is the highest structure on the lowest way through all that DFT's search calculated, and may be no true saddle.", "Some of these results are doubtful; see the notes after them."], "sort": "scission of one of its C–H bonds", "lengths_at_its_top_Å": {"C–H, parting": 1.44}, "bader_charge_of_the_gas's_atoms_at_its_end_e": -0.59, "barrier_eV": {"r²SCAN+rVV10": 0.21, "rev-vdW-DF2": 0.18, "optB88-vdW": 0.22, "spread": "0.04 eV (19%)"}, "reaction_energy_eV": {"r²SCAN+rVV10": -3.94, "rev-vdW-DF2": -3.44, "optB88-vdW": -3.31, "spread": "0.63 eV (16%)"}, "vibrations": "calculated", "log10_prefactor_per_second_at_250_C": 13.0, "notes_on_the_results": {"doubts": ["An approximate top stands in for its transition state, so its rate is rough.", "On its path the molecule comes near its periodic image, so the values include that contact."]}}, "log10_rate_of_the_fastest_reaction_per_site_per_second": {"r²SCAN+rVV10": [4.2, 4.1, 4.1], "rev-vdW-DF2": [4.2, 4.1, 4.1], "optB88-vdW": [4.2, 4.1, 4.1], "spread": [0.0, 0.0, 0.0]}, "other_reactions": [{"equation": "Ru(EtCp)₂ → Ru(EtCp)* + EtCp*", "no_result": "DFT followed it, but its top, its product or its rate was unsound, so its values are left out. As calculated it wasn't clearly faster than those that are given, though it might be."}], "notes_on_the_results": {"doubts": ["The bound molecule comes within 2.3 Å of its periodic image, so its energy includes that contact.", "The bound molecule has a bond far longer than in the gas (Ru–C, by 114%), so it's only loosely called whole. Its binding, and the barriers that count from it, are those of a molecule that has already opened or partly come apart."]}}, "SiOCH": {"cell": "1.45 nm², 109 atoms before the gas, 1×1 k-points and 540 eV", "whole_molecule": {"held_by": "no bond or hydrogen bond, going by distances", "shortest_distances_Å": {"its C to the face's H": 2.1}, "bader_charge_of_the_bound_molecule_e": 0.03, "binding_energy_eV": {"r²SCAN+rVV10": -0.84, "rev-vdW-DF2": -0.77, "optB88-vdW": -1.1, "HSE06-D3(BJ)": -0.97, "ωB97M-V": -0.9, "spread": "0.33 eV (39%)"}, "vibrations": "calculated", "desorption": {"log10_prefactor_per_second_at_250_C": 17.3, "log10_rate_constant_per_second": {"r²SCAN+rVV10": [8.6, 10.3, 11.4], "rev-vdW-DF2": [9.3, 10.9, 11.9], "optB88-vdW": [5.5, 7.8, 9.3], "HSE06-D3(BJ)": [7.0, 9.0, 10.3], "ωB97M-V": [7.8, 9.6, 10.8], "spread": [3.8, 3.1, 2.6]}}}, "fastest_reaction_by_r²SCAN+rVV10_at_250_C": {"equation": "O–H* + Ru(EtCp)₂ → O–Ru(EtCp)* + EtCpH", "doubts": ["Some of these results are doubtful; see the notes after them."], "sort": "exchange of its EtCp with the face's O–H", "lengths_at_its_top_Å": {"O–H, parting": 1.24, "H–C, forming": 1.35, "Ru–O, forming": 2.17}, "barrier_eV": {"r²SCAN+rVV10": 2.02, "rev-vdW-DF2": 1.98, "optB88-vdW": 1.91, "HSE06-D3(BJ)": 2.21, "ωB97M-V": 2.35, "spread": "0.44 eV (22%)"}, "reaction_energy_with_the_by_product_in_the_gas_eV": {"r²SCAN+rVV10": 1.98, "rev-vdW-DF2": 1.89, "optB88-vdW": 1.57, "HSE06-D3(BJ)": 1.96, "ωB97M-V": 2.02, "spread": "0.45 eV (23%)"}, "desorption_barrier_of_the_by_product_eV": {"r²SCAN+rVV10": 1.73, "rev-vdW-DF2": 1.62, "optB88-vdW": 1.71, "HSE06-D3(BJ)": 1.57, "ωB97M-V": 1.57, "spread": "0.16 eV (9%)"}, "vibrations": "calculated", "log10_prefactor_per_second_at_250_C": 12.2, "notes_on_the_results": {"doubts": ["A stretch of its way has no located saddle, and a higher one may lie there."]}}, "log10_rate_of_the_fastest_reaction_per_site_per_second": {"r²SCAN+rVV10": [-18.6, -14.5, -11.5], "rev-vdW-DF2": [-17.8, -13.6, -10.9], "optB88-vdW": [-13.9, -10.6, -8.3], "HSE06-D3(BJ)": [-18.7, -14.3, -11.4], "ωB97M-V": [-19.5, -15.1, -12.5], "spread": [5.6, 4.5, 4.2]}}}, "inhibitor_on_the_clean_surfaces": {"Ru(0001)": {"whole_molecule": {"held_by": "3 bonds between its N and the face's Ru and 3 bonds between its C and the face's Ru", "shortest_distances_Å": {"its N to the face's Ru": 2.03, "its C to the face's Ru": 2.16}, "its_most_stretched_bond": "C–N, by 16%", "bader_charge_of_the_bound_molecule_e": -0.85, "binding_energy_eV": {"r²SCAN+rVV10": -2.47, "rev-vdW-DF2": -2.15, "optB88-vdW": -2.03, "spread": "0.44 eV (18%)"}, "vibrations": "calculated", "desorption": {"log10_prefactor_per_second_at_250_C": 18.8, "log10_rate_constant_per_second": {"r²SCAN+rVV10": [-10.7, -5.0, -1.2], "rev-vdW-DF2": [-6.9, -1.9, 1.4], "optB88-vdW": [-5.5, -0.8, 2.3], "spread": [5.2, 4.2, 3.5]}}}, "fastest_reaction_by_r²SCAN+rVV10_at_250_C": {"equation": "BuCN → C₅H₈N* + H*, by C–H scission", "doubts": ["Some of these results are doubtful; see the notes after them."], "sort": "scission of one of its C–H bonds", "lengths_at_its_top_Å": {"C–H, parting": 1.6}, "bader_charge_of_the_gas's_atoms_at_its_end_e": -1.32, "barrier_eV": {"r²SCAN+rVV10": 0.75, "rev-vdW-DF2": 0.74, "optB88-vdW": 0.85, "spread": "0.11 eV (15%)"}, "top_eV": {"r²SCAN+rVV10": -1.73, "rev-vdW-DF2": -1.41, "optB88-vdW": -1.18, "spread": "0.55 eV (32%)"}, "reaction_energy_eV": {"r²SCAN+rVV10": -2.36, "rev-vdW-DF2": -1.96, "optB88-vdW": -1.71, "spread": "0.65 eV (28%)"}, "vibrations": "calculated", "log10_prefactor_per_second_at_250_C": 12.8, "notes_on_the_results": {"doubts": ["By r²SCAN+rVV10 at 250 °C its H could return within a second, so its rate holds only if that H is carried off."]}}, "log10_rate_of_the_fastest_reaction_per_site_per_second": {"r²SCAN+rVV10": [5.1, 5.4, 5.4], "rev-vdW-DF2": [5.1, 5.4, 5.4], "optB88-vdW": [4.1, 5.3, 5.4], "spread": [1.0, 0.1, 0.0]}}, "SiOCH": {"cell": "1.45 nm², 109 atoms before the gas, 1×1 k-points and 540 eV", "whole_molecule": {"held_by": "1 hydrogen bond between its N and the face's H", "shortest_distances_Å": {"its N to the face's H": 1.79}, "bader_charge_of_the_bound_molecule_e": 0.03, "binding_energy_eV": {"r²SCAN+rVV10": -0.9, "rev-vdW-DF2": -0.86, "optB88-vdW": -1.11, "HSE06-D3(BJ)": -1.0, "ωB97M-V": -0.95, "spread": "0.25 eV (28%)"}, "vibrations": "calculated", "desorption": {"log10_prefactor_per_second_at_250_C": 17.6, "log10_rate_constant_per_second": {"r²SCAN+rVV10": [8.1, 10.0, 11.2], "rev-vdW-DF2": [8.7, 10.4, 11.5], "optB88-vdW": [5.6, 7.9, 9.5], "HSE06-D3(BJ)": [7.0, 9.0, 10.4], "ωB97M-V": [7.5, 9.5, 10.8], "spread": [3.1, 2.5, 2.0]}}}, "fastest_reaction_by_r²SCAN+rVV10_at_250_C": {"equation": "O–H* + BuCN → O–(BuCN·H)*", "doubts": ["Some of these results are doubtful; see the notes after them."], "sort": "addition of the face's O–H across its C≡N bond", "lengths_at_its_top_Å": {"O–H, parting": 1.67, "H–N, forming": 1.08, "C–O, forming": 2.19}, "bader_charge_of_the_gas's_atoms_at_its_end_e": 0.26, "barrier_eV": {"r²SCAN+rVV10": 2.13, "rev-vdW-DF2": 2.0, "optB88-vdW": 2.05, "HSE06-D3(BJ)": 2.3, "ωB97M-V": 2.36, "spread": "0.36 eV (17%)"}, "top_eV": {"r²SCAN+rVV10": 1.23, "rev-vdW-DF2": 1.14, "optB88-vdW": 0.94, "HSE06-D3(BJ)": 1.3, "ωB97M-V": 1.4, "spread": "0.46 eV (37%)"}, "reaction_energy_eV": {"r²SCAN+rVV10": -0.76, "rev-vdW-DF2": -0.66, "optB88-vdW": -0.83, "HSE06-D3(BJ)": -0.83, "ωB97M-V": -0.66, "spread": "0.17 eV (22%)"}, "vibrations": "calculated", "log10_prefactor_per_second_at_250_C": 12.4, "notes_on_the_results": {"doubts": ["Its reaction energy is that of a lower form of the product, to which no way was calculated."]}}, "log10_rate_of_the_fastest_reaction_per_site_per_second": {"r²SCAN+rVV10": [-14.7, -11.9, -10.0], "rev-vdW-DF2": [-13.7, -11.1, -9.7], "optB88-vdW": [-11.5, -9.1, -8.3], "HSE06-D3(BJ)": [-15.5, -12.6, -10.5], "ωB97M-V": [-16.8, -13.6, -11.4], "spread": [5.3, 4.5, 3.1]}}}, "inhibitor_layers": {"Ru(0001)": {"form": "a layer of C₅H₈N from BuCN, held by N–Ru and C–Ru bonds (BuCN → C₅H₈N* + ½ H₂)", "molecules_in_the_cell": 4, "molecules_per_nm2": 2.5, "height_Å": 4.1, "bonds_to_the_face": {"C–Ru": {"for_each_molecule": 3.8, "mean_Å": 2.21}, "N–Ru": {"for_each_molecule": 3.0, "mean_Å": 2.1}}, "share_of_the_face_hidden_from_above": 0.85, "widest_opening_from_above_Å": 2.6, "widest_opening_with_one_missing_Å": 4.7, "energy_of_adding_the_first_eV": {"r²SCAN+rVV10": -1.81, "rev-vdW-DF2": -1.51, "optB88-vdW": -1.32, "spread": "0.49 eV (27%)"}}, "SiOCH": {"no_layer": "No layer was built, since by r²SCAN+rVV10 the whole molecule leaves within a second even at 100 °C, and no reaction that was found would leave a lasting product within an hour at 1 kPa and up to 400 °C."}}, "precursor_on_a_full_layer": {"Ru(0001)": {"cell": "1.57 nm², with 156 atoms in the slab and its layer, 2×2 k-points and a cutoff of 510 eV", "not_searched": ["The clean face's reaction Ru(EtCp)₂ → Ru(EtCp)* + EtCp* wasn't searched here."], "whole_molecule": {"held_by": "no bond or hydrogen bond, going by distances", "shortest_distances_Å": {"its H to the face's Ru": 2.69}, "height_of_its_Ru_above_the_undisturbed_layer's_highest_heavy_atom_Å": 2.4, "bader_charge_of_the_bound_molecule_e": -0.01, "binding_energy_eV": {"r²SCAN+rVV10": -0.95, "rev-vdW-DF2": -0.77, "optB88-vdW": -1.06, "spread": "0.29 eV (31%)"}, "vibrations": "estimated", "desorption": {"log10_prefactor_per_second_at_250_C": 18.2, "log10_rate_constant_per_second": {"r²SCAN+rVV10": [8.2, 10.2, 11.5], "rev-vdW-DF2": [10.4, 11.9, 12.9], "optB88-vdW": [6.9, 9.1, 10.5], "spread": [3.5, 2.8, 2.4]}}}, "fastest_reaction_by_r²SCAN+rVV10_at_250_C": {"equation": "Ru(EtCp)₂ → C₁₄H₁₇Ru* + H*, by C–H scission", "doubts": ["Some of these results are doubtful; see the notes after them."], "sort": "scission of one of its C–H bonds", "lengths_at_its_top_Å": {"C–H, parting": 1.63}, "barrier_eV": {"r²SCAN+rVV10": 1.0, "rev-vdW-DF2": 1.09, "optB88-vdW": 1.13, "spread": "0.13 eV (13%)"}, "reaction_energy_eV": {"r²SCAN+rVV10": -0.37, "rev-vdW-DF2": -0.04, "optB88-vdW": -0.29, "spread": "0.33 eV (89%)"}, "vibrations": "estimated", "log10_prefactor_per_second_at_250_C": 12.4, "notes_on_the_results": {"doubts": ["By r²SCAN+rVV10 at 250 °C its H could return within a second, so its rate holds only if that H is carried off.", "Its saddle wasn't followed down to the reactants and the products."]}}, "log10_rate_of_the_fastest_reaction_per_site_per_second": {"r²SCAN+rVV10": [-1.1, -1.3, -1.4], "rev-vdW-DF2": [-4.4, -3.9, -3.6], "optB88-vdW": [-1.3, -1.5, -1.5], "spread": [3.3, 2.6, 2.2]}}}, "comparison": {"about": "These are calculated steps on ideal slabs, and no forecast of whether or where a film grows, even where the methods agree. A rule that we built on such steps called 22 of 50 published cases of selective deposition rightly (44%), where always saying “no selectivity” gets 25. What follows comes from the same states as the rates above. The precursor's uptake is how often an empty site gains it for at least a second. Where the bound molecule stays that long, every collision is assumed to count, less any that a calculated saddle before that state turns back. Otherwise it's the collisions times the chance of its likeliest reaction that leaves its central atom there. It has a range where a product can fall back or carry that atom off, or where the whole molecule, if it ignored its neighbours, would fill most sites but leaves within a second, as the further step that uses that state up takes a second or no time. Where r²SCAN+rVV10 has a by-product leave within that second, its calculated exit is the further step, and gives no range. By our own criterion the inhibitor stays where a lone molecule takes the layer's form within 100 s at 100 Pa, and then can't return to the gas within a second. A form that loses an H to a metal, or an acidic one to a bare metallic nitride's N or a metal's adsorbed O (whose hop to the metal is assumed), stays instead unless it's over 0.2 eV uphill in free energy, with that H adsorbed or gone as H₂ at 0.1 Pa, and always where we lack the H's energy. The layer is then taken to be complete, unless heat removes one of its molecules, or takes one over the top of a scission on a metal (other than a β hydrogen's), within a second, which may only thin it, and the precursor then has no rate. Nor has it where a form that wouldn't last crosses such a top, or loses one of two fragments other than H, sooner than it returns to the gas. Otherwise, where no form stays the surface is taken to be clean, though a few molecules may still break there, and where only another form does, whose layer wasn't calculated, the precursor has no rate. A layer is full by our own cut-off on what a further molecule gains, and a missing molecule's site is as it was before the inhibitor came. Further bonds, cross-links and reactions of a molecule's leftover ligands are left out, and only a few sorts of loss were searched. A form that has given off a by-product is assumed not to return, though on a hydroxylated oxide it might, by taking a neighbouring OH's proton.", "the_inhibitor's_fate": {"Ru(0001)": {"note": "These leave out its decomposition, which has no calculated rate.", "r²SCAN+rVV10": ["stays unless it decomposes", "stays unless it decomposes", "stays unless it decomposes"], "rev-vdW-DF2": ["stays unless it decomposes", "stays unless it decomposes", "stays unless it decomposes"], "optB88-vdW": ["stays in another form", "stays unless it decomposes", "stays unless it decomposes"]}, "SiOCH": {"r²SCAN+rVV10": ["reacts too slowly to stay", "reacts too slowly to stay", "reacts too slowly to stay"], "rev-vdW-DF2": ["reacts too slowly to stay", "reacts too slowly to stay", "doesn't stay"], "optB88-vdW": ["reacts too slowly to stay", "reacts too slowly to stay", "doesn't stay"], "HSE06-D3(BJ)": ["reacts too slowly to stay", "reacts too slowly to stay", "reacts too slowly to stay"], "ωB97M-V": ["reacts too slowly to stay", "reacts too slowly to stay", "reacts too slowly to stay"]}}, "log10_of_the_precursor's_uptake_on_Ru(0001)_over_that_on_SiOCH": {"without the inhibitor": {"r²SCAN+rVV10": ["18.8 to 22.8", 18.6, 15.6], "rev-vdW-DF2": ["19.1 to 22.0", 17.8, 15.0], "optB88-vdW": ["14.4 to 18.1", 14.7, 12.4], "spread": [4.7, 3.9, 3.2]}}, "at_250_C": {"the inhibitor": "By r²SCAN+rVV10, on Ru(0001) the inhibitor stays unless it decomposes, and on SiOCH it reacts too slowly to stay. On Ru(0001) no rate is given for the layer's loss by heat or H₂. The film's own surface is like Ru(0001), so in this model further doses of the inhibitor would fare on the film as they do there.", "without the inhibitor": "By r²SCAN+rVV10, on Ru(0001) the precursor binds by 3.2 eV and stays, and is assumed to be taken up at every collision, which is an upper limit, as any barrier on its way in is left out. On Ru(0001) its bound state already has a bond far longer than in the gas, and so is partly reacted. On SiOCH the precursor is taken up by reacting (O–H* + Ru(EtCp)₂ → O–Ru(EtCp)* + EtCpH), at under 10^-10 s⁻¹. On SiOCH part of that reaction's way has no calculated top, so the rate may be too high. Its calculated uptake is at least tenfold faster on Ru(0001) by all 3 methods."}}, "run_times": {"about": "Measured hours of all the calculations that this pair draws on, most of which other records share. A card is a GPU.", "programs": ["dft", "dft", "PET-MAD-S 1.6.0", "simple-dftd3 1.7"], "r²SCAN+rVV10": {"core_hours": 1294.87, "card_hours": 0.3}, "rev-vdW-DF2": {"core_hours": 97.6}, "optB88-vdW": {"core_hours": 120.8}, "HSE06-D3(BJ)": {"core_hours": 13.1, "card_hours": 0.03}, "ωB97M-V": {"core_hours": 15.08, "card_hours": 0.08}, "searches, and other runs": {"core_hours": 303.74, "card_hours": 0.16}}}